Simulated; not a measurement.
{"formula": "La2PdCu3", "space_group": "Pmm2", "property": "plasma frequency and Fermi velocity", "method": {"name": "r²SCAN", "program": "The DFT code and BoltzTraP2 26.3.1", "known_error": "In our tests on 28 metals, its plasma frequencies missed the measured ones by 13% in the median and were mostly too high, most of all in the magnets Fe and FeSn, at 1.7 and 2.6 times the measured."}, "notes": ["BoltzTraP2 interpolated the bands from 276 irreducible k-points. The sums over the Fermi surface are at 300 K, without spin–orbit coupling. The plasma frequency is Drude's, unscreened. All electrons are taken to have one mean free path λ, which isn't calculated. Correlations that make electrons heavier are left out."], "values": {"plasma_frequency_eV": 4.46, "rms_fermi_velocity_1e5_m_per_s": 4.78, "resistivity_times_mean_free_path_1e-16_ohm_m2": 12.9, "lowest_plasma_frequency_eV": 3.72, "highest_plasma_frequency_eV": 4.83, "resistivity_times_mean_free_path_along_best_axis_1e-16_ohm_m2": 11.3, "resistivity_times_mean_free_path_along_worst_axis_1e-16_ohm_m2": 16.8}, "structure": {"cell": {"a": 3.891, "b": 4.294, "c": 7.591}, "sites": [["La", "1a", 0, 0, 0], ["La", "1b", 0, 0.5, 0.4942], ["Pd", "1c", 0.5, 0, 0.3359], ["Cu", "1c", 0.5, 0, 0.6744], ["Cu", "1d", 0.5, 0.5, 0.1512], ["Cu", "1d", 0.5, 0.5, 0.8289]], "relaxed_in": "r²SCAN", "starting_structure": "a calculated one from the Alexandria database"}, "ground_state": {"method": "r²SCAN", "program": "dft", "energy_above_hull_meV_per_atom": 11, "magnetic_order": "none"}, "notes_on_the_results": {"notes": ["The plasma frequency is 4.83 eV along b, 4.74 along c and 3.72 along a, with a root mean square of 4.46. On their own k-mesh, these sums have 0.71 states per eV and atom at the Fermi level.", "The resistivity times λ is 11.3 × 10⁻¹⁶ Ω m² along b, 11.8 along c and 16.8 along a, with a harmonic mean of 12.9."]}, "run_times": {"this_property": ["r²SCAN single point with band energies (6 atoms, 336 k-points, bands at 115 k-points): 24 s on 4 vCPUs (AMD EPYC).", "r²SCAN single point with band energies, 2 runs (6 atoms, 336 k-points): 11 s (bands at 276 k-points) and 17 s (bands at 320 k-points) on 16 vCPUs (AMD EPYC).", "BoltzTraP2, band interpolation and Boltzmann transport, 2 runs (6 atoms, 5 bands): 7 s (115 irreducible k-points) and 8 s (276 irreducible k-points) on 4 vCPUs (AMD EPYC).", "Together these used 10 vCPU-minutes."]}}